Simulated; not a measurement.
{"reaction": "SiCl3(OMe) → SiCl3 + OMe", "what": "Loss of OMe from trichloro(methoxy)silane as a radical, in the gas", "ligands": {"OMe": "methoxo"}, "about": "Each species is calculated as one uncharged molecule in vacuum, in its lowest form found, whatever its form in a real solid, liquid or vapour. Molecules are chosen to fill series, and some have never been made.", "series": ["Loss of OMe from MCl3(OMe) as a radical, in the gas", "Loss of X from SiCl3X as a radical, in the gas", "Loss of OMe from Si(OMe)Z3 as a radical, in the gas", "Loss of OMe from Si(OMe)ₙCl₄₋ₙ as a radical, in the gas"], "method": {"program": "The DFT code, in Gaussian basis sets, with all electrons and scalar relativity (X2C).", "structures": "Shapes, conformers and spins were searched with the learned potential OrbMol-v2. The lowest few of each spin were then relaxed in PBE0-D3(BJ), which also gave the harmonic vibrations. That used x2c-TZVPPall on C and H, and the energies' basis on other atoms.", "energies": "Single points on those structures, each with a search for lower electronic states, in x2c-TZVPPall (quadruple zeta from K on) with added diffuse functions, and with no counterpoise correction. Open shells are unrestricted, and so is a singlet where that lowers it. Each species has the spin that is lowest in ωB97M-V, which is the main method. ωB97M(2) is a double hybrid.", "CCSD(T)": "On restricted Hartree–Fock orbitals, in x2c-TZVPPall, plus MP2's change on going to x2c-QZVPPall with added diffuse functions. Hf to Hg instead have cc-pwCVTZ-PP and cc-pwCVQZ-PP, with core potentials. The valence is correlated, with any shells just under it, and the rest is frozen. It isn't extrapolated to a complete basis.", "thermal_terms": "An ideal gas at 1 bar, of rigid rotors with PBE0-D3(BJ)'s unscaled harmonic vibrations. The entropy of modes under about 100 cm⁻¹ is damped by Grimme's formula. Only one conformer counts, so entropies and free energies of floppy molecules are rough. All the methods share these terms, and the spin–orbit shift.", "charges_and_bond_orders": "Intrinsic charges and spin populations come from the DFT code's own form of intrinsic atomic orbitals, and bond orders are Wiberg–Mayer indices in similar orbitals.", "spin_orbit_coupling": "Only degenerate radicals' first-order lowering is counted, from their PBE0 orbitals, or for a free atom from the DFT code's built-in PBE atom."}, "check_against_measurements": "This reaction counts as unchecked, as the check had too few cases like it. On 36 measured main-group bond enthalpies (nearly all to H, halogens or alkyls, and none of them to Ga or In), ωB97M-V is off by a mean of 10 kJ/mol (3.1%), and passes the marks that were set beforehand.", "check_of_the_search": "Of 139 random reactions that were searched again, with 2.5 times the effort and other random starts, 0 of 263 species and 2 of 32 saddles came out over 4 kJ/mol lower. The largest fall in a barrier was 41 kJ/mol (13%). The reaction enthalpies moved by a mean of 0.1 kJ/mol (0.04%). That leaves out 1 whose repeat hadn't ended.", "products_less_reactants": {"enthalpy_at_298_K_kJ_per_mol": {"ωB97M-V": 488.2, "PBE0-D3(BJ)": 456.5, "r²SCAN-D4": 451.6, "ωB97M(2)": 493.9, "CCSD(T)": 496.0}, "agreement": "The 5 values agree on its sign. They span 44 kJ/mol, or 9% of ωB97M-V's.", "its_parts_kJ_per_mol": {"ωB97M-V electronic energy": 505.2, "spin–orbit shift": -0.8, "PBE0-D3(BJ) zero-point energy": -18.9, "heating to 298 K": 2.7}, "PBE0-D3(BJ)_entropy_at_298_K_J_per_mol_K": 169, "ωB97M-V_Gibbs_energy_at_1_bar_kJ_per_mol": {"298 K": 438, "500 K": 402, "700 K": 367}, "D3(BJ)_dispersion's_part_of_PBE0's_value_kJ_per_mol": 9.1}, "the_broken_bond_in_PBE0-D3(BJ)": {"ligand": "OMe", "distances_Å": {"Si–O": 1.607}, "bond_order": 0.8, "relaxed_force_constant_N_per_m": 524, "ligand's_intrinsic_charge_e": -0.42, "ligand's_Bader_charge_e": -0.8, "electronic_energy_to_part_the_unrelaxed_fragments_kJ_per_mol": 480, "their_relaxation_afterwards_kJ_per_mol": {"the rest": -1, "the ligand": -7}}, "ceilings_on_the_rate": {"method": "A rough ceiling, as no path was searched: the equilibrium constant, times the rate at which the two products would rejoin if every collision of hard spheres 5 Å across did so, and at most kT/h. A barrier to rejoining, a change of spin or the need to line up makes the real rate lower, perhaps by powers of ten. It's the forward rate alone, in the high-pressure limit, so a small molecule at a reactor's pressure can be far slower, and a surface far faster. The rates aren't checked against measurements, and an error of 10 kJ/mol changes one 8-fold at 300 °C. The methods share their entropies, whose error can be tenfold too, and isn't in the spread.", "200 °C": {"log10_of_the_rate_per_s": {"ωB97M-V": -35.0, "PBE0-D3(BJ)": -31.5, "r²SCAN-D4": -31.0, "ωB97M(2)": -35.6, "CCSD(T)": -35.9}, "spread_across_methods_in_powers_of_ten": 4.9, "in_ωB97M-V": {"set_by": "the products' parting", "ΔH_kJ_per_mol": 487, "log10_of_the_prefactor_of_exp(−ΔH/RT)_per_s": 18.8}}, "300 °C": {"log10_of_the_rate_per_s": {"ωB97M-V": -25.6, "PBE0-D3(BJ)": -22.7, "r²SCAN-D4": -22.3, "ωB97M(2)": -26.1, "CCSD(T)": -26.3}, "spread_across_methods_in_powers_of_ten": 4.1, "in_ωB97M-V": {"set_by": "the products' parting", "ΔH_kJ_per_mol": 487, "log10_of_the_prefactor_of_exp(−ΔH/RT)_per_s": 18.7}}, "400 °C": {"log10_of_the_rate_per_s": {"ωB97M-V": -19.0, "PBE0-D3(BJ)": -16.5, "r²SCAN-D4": -16.2, "ωB97M(2)": -19.4, "CCSD(T)": -19.6}, "spread_across_methods_in_powers_of_ten": 3.4, "in_ωB97M-V": {"set_by": "the products' parting", "ΔH_kJ_per_mol": 486, "log10_of_the_prefactor_of_exp(−ΔH/RT)_per_s": 18.7}}}, "species": [{"species": "SiCl3(OMe)", "name": "trichloro(methoxy)silane", "formula": "CH3Cl3OSi", "spin": "singlet", "starts_relaxed": {"by the learned potential": 16, "by DFT, until clearly higher": 1}, "in_PBE0-D3(BJ)": {"bonds_to_the_centre": [{"ligand": "Cl", "count": 2, "distances_Å": {"Si–Cl": 2.033}, "bond_order": 0.88, "relaxed_force_constant_N_per_m": 292, "ligand's_intrinsic_charge_e": -0.31}, {"ligand": "Cl", "count": 1, "distances_Å": {"Si–Cl": 2.017}, "bond_order": 0.92, "relaxed_force_constant_N_per_m": 315, "ligand's_intrinsic_charge_e": -0.29}, {"ligand": "OMe", "count": 1, "distances_Å": {"Si–O": 1.607}, "bond_order": 0.8, "relaxed_force_constant_N_per_m": 524, "ligand's_intrinsic_charge_e": -0.42}], "angles_degrees": {"Cl–Si–Cl": [108, 110], "Cl–Si–O": [107, 111]}, "centre's_charge_e": {"intrinsic": 1.32, "Bader": 3.05}, "dipole_moment_D": 1.89, "highest_filled_level_eV": -9.09, "orbital_gap_eV": 8.67, "zero_point_energy_kJ_per_mol": 127.5, "entropy_at_298_K_J_per_mol_K": 384, "strongest_harmonic_infrared_bands_[cm⁻¹,km/mol]": [[604, 204], [635, 207], [831, 75], [1150, 233], [1215, 109]], "atoms_Å": "Si 0.000 0.000 0.000; Cl -1.722 0.595 -0.901; Cl 0.445 1.355 1.449; Cl 1.496 -0.076 -1.351; C -1.103 -1.845 1.612; O -0.160 -1.474 0.621; H -0.946 -1.276 2.531; H -2.123 -1.684 1.257; H -0.959 -2.904 1.818"}}, {"species": "SiCl3", "name": "silicon trichloride", "formula": "Cl3Si", "spin": "doublet", "⟨S²⟩_in_ωB97M-V": 0.752, "starts_relaxed": {"by the learned potential": 16, "by DFT, until clearly higher": 3}, "in_PBE0-D3(BJ)": {"bonds_to_the_centre": [{"ligand": "Cl", "count": 3, "distances_Å": {"Si–Cl": 2.043}, "bond_order": 0.97, "relaxed_force_constant_N_per_m": 277, "ligand's_intrinsic_charge_e": -0.28}], "angles_degrees": {"Cl–Si–Cl": [109]}, "centre's_charge_e": {"intrinsic": 0.83, "Bader": 2.2}, "centre's_intrinsic_spin_population": 0.73, "dipole_moment_D": 0.56, "highest_filled_level_eV": -7.11, "orbital_gap_eV": 3.62, "zero_point_energy_kJ_per_mol": 13.2, "entropy_at_298_K_J_per_mol_K": 320, "strongest_harmonic_infrared_bands_[cm⁻¹,km/mol]": [[162, 2], [237, 5], [470, 19], [586, 336]], "atoms_Å": "Si 0.000 0.000 0.000; Cl 1.492 -1.090 -0.872; Cl 0.584 1.951 0.158; Cl -0.384 -0.747 1.862"}}, {"species": "OMe", "name": "methoxyl radical", "formula": "CH3O", "smiles": "C[O]", "spin": "doublet", "⟨S²⟩_in_ωB97M-V": 0.754}], "run_times": ["search over shapes, conformers and spins, with the learned potential OrbMol-v2, 3 runs (4 to 9 atoms): 11 to 19 s each on 4 vCPUs (AMD EPYC).", "PBE0-D3(BJ) relaxations and vibrations, in the DFT code, 3 runs (4 to 9 atoms): 26 to 114 s each on 4 vCPUs (AMD EPYC).", "single points in four functionals, with PBE0's charges and bond orders, in the DFT code, 3 runs (4 to 9 atoms): 15 to 72 s each on 4 vCPUs (AMD EPYC).", "CCSD(T) in a triple-zeta basis, and MP2 in a quadruple-zeta one, in the DFT code (9 atoms): 38 s on 16 vCPUs (AMD EPYC).", "CCSD(T) in a triple-zeta basis, and MP2 in a quadruple-zeta one, in the DFT code (4 atoms): 19 s on 8 vCPUs (AMD EPYC).", "CCSD(T) in a triple-zeta basis, and MP2 in a quadruple-zeta one, in the DFT code (5 atoms): 16 s on 4 vCPUs (AMD EPYC).", "PBE0-D3(BJ) single points of the two unrelaxed fragments, in the DFT code (4 atoms): 9 s on 4 vCPUs (AMD EPYC)."]}